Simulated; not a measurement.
{"property": "energy of a planar fault", "host": "GaAs", "host_structure": "zinc-blende", "fault": "coherent twin boundary on (1 1 1)", "condition": "2×10²⁰ free electrons per cm³", "series": ["The coherent twin boundary on (1 1 1) in zinc-blende GaAs, by free carriers"], "definition": "The energy is the excess over the perfect crystal, for each unit of the fault's area. The twin is a rotated one, which keeps the crystal's polarity. The carriers have a uniform background of opposite charge in place of dopants, in the neutral crystal's lattice. The smearing weakens their binding, and a deep level can draw only on the carriers of this short cell.", "method": "r²SCAN, with plane waves and PAW, in a periodic cell of 44 atoms with no vacuum, and two boundaries in its 72 Å. The stacking defines the structure, so none was searched for. The atoms and the cell relaxed along the normal, keeping the threefold symmetry. The plane waves faded out smoothly about a cutoff of 390 eV, with Gaussian smearing of 0.1 eV, and energies are taken to zero width. It was relaxed on 13×13×1 k-points, and its energy is on 25×25×2. The DFT code's search for lower electronic states ran on each final structure, and included magnetic ones. HSE06, PBEsol and LDA repeated it as single points on r²SCAN's structures, at 300, 300 and 300 eV. The structures were scaled by 0.999 for PBEsol and 0.989 for LDA, which brings the pure host to that functional's own volume. HSE06 took the coarser mesh, and its energies add r²SCAN's change from that to the finer one. There is no spin–orbit coupling, and no vibration or temperature. Neighbours are listed out to 2.99 Å, or to 1.22 times the nearest one's distance if that is more.", "known_errors": "Against measured intrinsic, I2 and single Shockley faults in 20 semiconductors, the median error was 10% (6 mJ/m²) in r²SCAN, 11% in HSE06, 18% in PBEsol and 29% in LDA. r²SCAN missed by a factor of 1.7 to 4.6 in ZnO, where it was low, and in GaN, InN, BeO, ZnS and ZnSe, where it was high. Other stackings' energies weren't checked. Cells half as long again moved 14 faults' energies by 1.2 mJ/m² (0.5%) on average, and at most by 9 (2.5%). The effect of strain or of carriers hasn't been checked against measurements.", "fault_energy_mJ_per_m2": {"r2SCAN": 25.8, "HSE06": 21.8, "PBEsol": 23.5, "LDA": 24.3}, "agreement": "The methods agree on the sign. They span 4, or 17% of their mean size.", "at_the_fault_r2SCAN": {"energy_for_each_cell_of_the_plane_meV": 22.4, "area_of_that_cell_ang2": 13.91, "on_the_coarser_mesh_mJ_per_m2": 26.0, "expansion_along_the_normal_ang": 0.011, "layers_by_cubic_or_hexagonal_stacking": "ccccchcccccccccchccccc", "nearest_inequivalent_atoms": [{"element": "As", "height_ang": -5.33, "stacking": "cubic", "neighbours_ang": "4 Ga at 2.454", "bader_charge_e": -0.77}, {"element": "Ga", "height_ang": -4.51, "stacking": "cubic", "neighbours_ang": "4 As at 2.454", "bader_charge_e": 0.76}, {"element": "As", "height_ang": -2.06, "stacking": "cubic", "neighbours_ang": "4 Ga at 2.455", "bader_charge_e": -0.78}, {"element": "Ga", "height_ang": -1.23, "stacking": "hexagonal", "neighbours_ang": "3 As at 2.456, 1 As at 2.467", "bader_charge_e": 0.76}, {"element": "As", "height_ang": 1.23, "stacking": "hexagonal", "neighbours_ang": "3 Ga at 2.454, 1 Ga at 2.467", "bader_charge_e": -0.78}, {"element": "Ga", "height_ang": 2.05, "stacking": "cubic", "neighbours_ang": "4 As at 2.454", "bader_charge_e": 0.77}, {"element": "As", "height_ang": 4.5, "stacking": "cubic", "neighbours_ang": "4 Ga at 2.454", "bader_charge_e": -0.77}, {"element": "Ga", "height_ang": 5.32, "stacking": "cubic", "neighbours_ang": "4 As at 2.454", "bader_charge_e": 0.76}]}, "perfect_crystal_r2SCAN": {"space_group": "F-43m (216)", "unstrained_cell_to_which_the_indices_refer": {"a_ang": 5.668, "b_ang": 5.668, "c_ang": 5.668, "alpha": 90.0, "beta": 90.0, "gamma": 90.0}, "bulk_modulus_at_fixed_shape_and_sites_GPa": 72, "unstrained_gap_eV": 0.96, "atoms": [{"element": "As", "neighbours_ang": "4 Ga at 2.454", "bader_charge_e": -0.77}, {"element": "Ga", "neighbours_ang": "4 As at 2.454", "bader_charge_e": 0.76}]}, "structure_r2SCAN": {"space_group": "P6_3mc (186)", "cell_ang": [[4.008, 0.0, 0.0], [2.004, 3.471, 0.0], [0.0, 0.0, 72.017]], "atoms_ang": ["Ga 0.000 0.000 -0.012", "As 0.000 0.000 2.443", "Ga 4.008 2.314 3.261", "As 4.008 2.314 5.716", "Ga 2.004 1.157 6.533", "As 2.004 1.157 8.988", "Ga 0.000 0.000 9.806", "As 0.000 0.000 12.260", "Ga 4.008 2.314 13.077", "As 4.008 2.314 15.529", "Ga 2.004 1.157 16.352", "As 2.004 1.157 18.819", "Ga 4.008 2.314 19.637", "As 4.008 2.314 22.090", "Ga 0.000 0.000 22.907", "As 0.000 0.000 25.361", "Ga 2.004 1.157 26.179", "As 2.004 1.157 28.634", "Ga 4.008 2.314 29.452", "As 4.008 2.314 31.906", "Ga 0.000 0.000 32.724", "As 0.000 0.000 35.179", "Ga 2.004 1.157 35.997", "As 2.004 1.157 38.451", "Ga 4.008 2.314 39.269", "As 4.008 2.314 41.724", "Ga 0.000 0.000 42.541", "As 0.000 0.000 44.996", "Ga 2.004 1.157 45.814", "As 2.004 1.157 48.268", "Ga 4.008 2.314 49.086", "As 4.008 2.314 51.538", "Ga 0.000 0.000 52.360", "As 0.000 0.000 54.827", "Ga 4.008 2.314 55.646", "As 4.008 2.314 58.098", "Ga 2.004 1.157 58.915", "As 2.004 1.157 61.370", "Ga 0.000 0.000 62.188", "As 0.000 0.000 64.642", "Ga 4.008 2.314 65.460", "As 4.008 2.314 67.914", "Ga 2.004 1.157 68.732", "As 2.004 1.157 71.187"]}, "notes_on_the_results": {"doubts": ["In HSE06 the DFT code warned of excitonic_instability. That is a numerical caution on a cell with little or no gap, and not a finding."]}, "run_times": ["r²SCAN relaxation of the perfect crystal, in the DFT code (2 atoms): 9 s on 8 vCPUs (AMD EPYC).", "r²SCAN relaxation of a fault, with single points of it and of the perfect crystal, in the DFT code (44 atoms): 875 s on 16 vCPUs (AMD EPYC).", "HSE06 single points on r²SCAN's structures, in the DFT code (44 atoms): 61 s on one H200.", "PBEsol search for the perfect crystal's volume, in the DFT code (2 atoms): 3 s on 8 vCPUs (AMD EPYC).", "PBEsol single points on r²SCAN's structures, in the DFT code (44 atoms): 195 s on 32 vCPUs (AMD EPYC).", "LDA search for the perfect crystal's volume, in the DFT code (2 atoms): 4 s on 8 vCPUs (AMD EPYC).", "LDA single points on r²SCAN's structures, in the DFT code (44 atoms): 183 s on 32 vCPUs (AMD EPYC)."]}